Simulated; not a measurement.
{"formula": "KNa2FeO3", "space_group": "Pnma", "property": "dielectric response", "method": {"name": "r²SCAN+U (U = 2.5 eV on Fe) finite displacements for the vibrations and the Born charges, by forces and Berry phases, and HSE06 perturbation theory for the electronic permittivity, at 0 K, in its magnetic order", "program": "dft", "known_error": "In our tests of this method on magnetic insulators in which HSE06 gave a value, most of them with a U, the electronic permittivity was typically 5% from the measured one (12 crystals, whose mean errors reached 10%), and the static one typically 7% (15, many measured at room temperature, whose mean errors reached 21%)."}, "notes": ["Perturbation theory here doesn't take r²SCAN with spin, so the electronic permittivity is HSE06's, on the same structure.", "The indices and the reflectance, at normal incidence, hold well below the gap and above the vibrations, and the polarisability is by Clausius and Mossotti's relation. A single permittivity is a mean over directions, and the single index and the reflectance follow from the mean electronic permittivity. The principal indices are listed lowest first, and the birefringence is their spread.", "Tensors have x along a and y in the plane of a and b, and a Born tensor is that of the atom at its site's listed position, with a row for each direction of the field. An element's sites are numbered in the structure's order.", "The listed frequencies are harmonic, at Γ and transverse, with each degenerate set given once. Stability away from Γ wasn't calculated.", "The remaining notes are on the crystal's structure and ground state.", "In our tests on oxides, the gap in r²SCAN with a U missed measured ones by 0.5 eV on average, and was about as often too wide as too narrow.", "r²SCAN+U can choose the wrong magnetic order, or give one to a crystal that really has none."], "caution": "Some of these results are doubtful; see the notes after them.", "structure": {"cell": {"a": 6.525, "b": 6.216, "c": 10.149}, "sites": [["K", "4c", 0.1616, 0.25, 0.4649], ["Na", "8d", 0.0104, 0.0088, 0.7691], ["Fe", "4c", 0.1691, 0.25, 0.0106], ["O", "4a", 0, 0, 0], ["O", "4c", 0.282, 0.25, 0.1785], ["O", "4c", 0.3361, 0.25, 0.8624]], "relaxed_in": "r²SCAN+U (U = 2.5 eV on Fe)", "starting_structure": "a measured one from the Crystallography Open Database"}, "values": {"static_permittivity": null, "electronic_permittivity": 3.04, "ionic_permittivity": null, "refractive_index": 1.74, "principal_refractive_indices": [1.716, 1.74, 1.772], "birefringence": 0.057, "reflectance_below_the_gap": 0.073, "electronic_polarisability_Å3_per_formula_unit": 9.94, "static_permittivity_tensor": null, "electronic_permittivity_tensor": [[2.94, 0, 0], [0, 3.14, 0], [0, 0, 3.03]], "born_charges_e": [{"site": "K", "mean": 1.13, "tensor": [[1.3, 0, -0.02], [0, 1.12, 0], [-0.04, 0, 0.98]]}, {"site": "Na", "mean": 1.02, "tensor": [[0.97, -0.12, 0.04], [0.04, 0.97, 0.01], [-0.01, 0, 1.11]]}, {"site": "Fe", "mean": 2.44, "tensor": [[2.17, 0, -0.04], [0, 2.58, 0], [-0.09, 0, 2.56]]}, {"site": "O1", "mean": -1.89, "tensor": [[-1.76, -0.73, -0.02], [-1.17, -2.84, -0.14], [-0.02, -0.13, -1.06]]}, {"site": "O2", "mean": -1.85, "tensor": [[-1.71, 0, -0.59], [0, -1.34, 0], [-0.37, 0, -2.5]]}, {"site": "O3", "mean": -1.87, "tensor": [[-1.94, 0, 0.66], [0, -1.46, 0], [0.5, 0, -2.2]]}], "infrared_active_frequencies_cm-1": [40, 80, 81, 95, 110, 129, 148, 149, 161, 171, 183, 185, 190, 214, 224, 233, 245, 264, 275, 277, 282, 294, 313, 320, 333, 359, 367, 371, 585, 587, 612, 616, 674, 726, 726], "permittivity_that_each_adds": null, "other_optical_frequencies_cm-1": [48, 61, 65, 72, 106, 108, 111, 112, 112, 116, 131, 132, 144, 164, 164, 167, 183, 189, 198, 209, 210, 213, 217, 223, 234, 238, 241, 251, 256, 263, 265, 288, 288, 299, 307, 314, 320, 329, 343, 353, 374, 615, 616, 617, 643, 675], "highest_polar_longitudinal_frequency_cm-1": 733}, "ground_state": {"method": "r²SCAN+U", "program": "dft", "energy_above_hull_meV_per_atom": 0, "magnetic_order": "antiferromagnetic"}, "notes_on_the_results": {"notes": ["The static permittivity is too unsure to count as a result. It rests on a polar vibration so soft, at 40 cm⁻¹, that a small error in the forces would change it by more than a fifth. As calculated, the static permittivity would be 9.43 along a, 31.7 along b and 8.96 along c, with a mean of 16.7. The polar vibrations' mean frequency, weighted by what each adds and taken over inverse squares, is only roughly 50 cm⁻¹.", "The lowest optical vibration's kinetic energy is 50% Na, 31% O and 18% K, and the highest one's 98% O.", "The structure's symmetry forbids piezoelectricity.", "For comparison, the crystal was relaxed again and calculated wholly in PBEsol, with a U of 3.5 eV on Fe. Its volume there is 0.2% smaller. Its gap on the k-mesh is then 2.48 eV. That gives a mean electronic permittivity of 3.61 and no firm static one, with the lowest vibration at 35 cm⁻¹. That relaxation, and any run in PBEsol with phonons or Berry phases, count in this record's times, but not in its values."]}, "run_times": {"this_property": ["r²SCAN+U finite-difference Γ-point phonons with their ground state (28 atoms, 24 k-points, spin-polarised): 5.6 min on 16 vCPUs (AMD EPYC).", "r²SCAN+U single point with Berry-phase polarisation, 26 runs (28 atoms, 48 k-points, spin-polarised): 16 to 44 s each on 16 vCPUs, summing to 11 min.", "HSE06 single point (28 atoms, 8 k-points, spin-polarised): 77 s on 16 vCPUs (Intel Xeon).", "HSE06 DFPT permittivity and Born charges with their ground state (28 atoms, 8 k-points, further k-points of its own for the field's response, spin-polarised): 3.4 min on 32 vCPUs (AMD EPYC).", "PBEsol+U single point (28 atoms, 24 k-points, spin-polarised): 46 s on 4 vCPUs (Intel Xeon).", "PBEsol+U single point (28 atoms, 90 k-points, spin-polarised): 16 s on 16 vCPUs (AMD EPYC).", "PBEsol+U relaxation (28 atoms, 24 k-points, spin-polarised, 5 steps): 17 s on 16 vCPUs (AMD EPYC).", "PBEsol+U single point with band energies, 2 runs (28 atoms, 90 k-points, spin-polarised): 23 s (bands at 26 k-points) and 35 s (bands at 57 k-points) on 16 vCPUs (AMD EPYC).", "PBEsol+U DFPT Γ-point phonons, permittivity and Born charges with their ground state (28 atoms, 36 k-points, further k-points of its own for the field's response, spin-polarised): 2.5 min on 16 vCPUs (AMD EPYC).", "Together these used 7.6 vCPU-hours."]}}